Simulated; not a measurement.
{"formula": "MgTaCoIr", "space_group": "F-43m", "property": "surface energy and work function", "of": {"face": "(1 1 1)", "terminations": ["Co, with Ta at 0.89 Å beneath it as cut", "Mg, with Ir at 0.89 Å beneath it as cut"]}, "method": {"name": "r²SCAN on a slab", "program": "dft", "known_error": "In our r²SCAN tests on four faces of Fe and Ni, work functions were 0.25 to 1.0 eV too low, and Fe's mean surface energy matched measurement; other magnets' are untested."}, "notes": ["The slab was started in the crystal's magnetic order, and no other was tried at the face.", "The surface stress is rough: in our test on one face of a metal, it went from 0.8 to 1.9 N/m with the mesh and the thickness.", "The moments are sizes, for each element's outermost atoms, however deep those lie. Each is within a sphere whose radius is about 0.4 of its atom's shortest bond, so a change in that bond at the face changes the value by that alone.", "The cut breaks 18.1 Co–Ir (3.09 Å), 18.1 Mg–Co (2.68 Å), 18.1 Mg–Ta (3.09 Å), 6.0 Mg–Ir (2.68 Å), 6.0 Ta–Co (2.68 Å) and 6.0 Ta–Ir (2.68 Å) bonds per nm², for the two new faces together.", "The slab's two sides differ, so its energy and stress are their means, and any pair of numbers is in the order of the terminations.", "The slab is bare and stoichiometric. A learned potential (PET-OMat) chose its cut and starting positions, from which r²SCAN relaxed it, with its middle held. A reconstruction may have been missed, and no other thickness was tried.", "The values leave out spin–orbit coupling.", "The remaining notes are on the crystal's structure and ground state.", "r²SCAN can give a metal moments that are too large, or that the real one lacks, and can choose the wrong order."], "values": {"mean_surface_energy_J_per_m2": 2.33, "work_function_eV": [4.49, 3.54], "mean_tensile_surface_stress_averaged_over_directions_N_per_m": 2.2, "outer_atoms_move_out_from_slab_middle_A": [{"Co": -0.21}, {"Mg": 0.12}], "moment_within_spheres_of_topmost_atoms_μB": [{"Co": 1.73}, {"Co": 1.43}], "their_moment_within_spheres_in_the_crystal_μB": [{"Co": 1.51}, {"Co": 1.51}]}, "structure": {"cell": {"a": 6.178}, "sites": [["Mg", "4a", 0, 0, 0], ["Ta", "4b", 0.5, 0.5, 0.5], ["Co", "4c", 0.25, 0.25, 0.25], ["Ir", "4d", 0.75, 0.75, 0.75]], "relaxed_in": "r²SCAN", "starting_structure": "a calculated one from the Alexandria database", "slab": {"atoms": 24, "thickness_A": 10.7, "surface_cell": {"a": 4.37, "b": 7.57, "gamma": 90.0}}}, "ground_state": {"method": "r²SCAN", "program": "dft", "energy_above_hull_meV_per_atom": 0, "magnetic_order": "antiferromagnetic"}, "notes_on_the_results": {"notes": ["Another cut of this face gives 2.45 J/m², as the mean of its two sides."]}, "run_times": {"this_property": ["The learned potential PET-OMat, first guess at the structure, which DFT may not use (8 atoms): 7 s on 4 vCPUs (Intel Xeon).", "The learned potential PET-OMat, screening and relaxations of candidate slabs, 3 runs (at most 96 atoms): from 30 s (1 face) to 1.8 min (8 faces) on 16 vCPUs (AMD EPYC), summing to 3.2 min.", "r²SCAN relaxation in a fixed cell, 6 runs (spin-polarised, cell with vacuum): from 41 s (16 atoms, 81 k-points, 5 steps) to 4.0 min (32 atoms, 36 k-points, 6 steps) on 16 vCPUs, summing to 12 min.", "r²SCAN single point, 11 runs (spin-polarised): from 17 s (8 atoms, 1,859 k-points) to 3.1 min (48 atoms, 56 k-points, cell with vacuum) on 16 vCPUs (AMD EPYC), summing to 13 min.", "Together these used 7.7 vCPU-hours.", "These runs were for 6 cuts of its faces together."]}}